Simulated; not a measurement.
{"formula": "FrNiCoF6", "space_group": "Imma", "property": "relaxed structure and formation energy", "method": {"name": "r²SCAN+U (U = 2.4 eV on Ni and 2.3 eV on Co)", "program": "dft", "known_error": "On oxides and halides with a U in our tests, it missed measured formation enthalpies by 0.03 eV per atom and volumes by 1% on average."}, "notes": ["DFT took every step of the relaxation. No distortion of lower symmetry was looked for, except any that an order of spins or orbitals brings, so the crystal may be unstable against one.", "The values with spin–orbit coupling rest on a further run, with no atom moved and the spins started along c. All the others leave it out.", "The hull is built from a list of measured and predicted phases of these elements, in the same method. Most of those were relaxed by a learned potential and then loosely by DFT, which in a few left the potential's cell as it was.", "The energies of the metals with a U, and of O₂, F₂ and Cl₂, each have a shift that is fitted to measured formation enthalpies.", "In our tests on fluorides of Cr and Co, the method favoured the metal's higher valence by about 0.2 eV per metal atom, which bears on the energy above the hull.", "A label such as F1 counts that element's sites, in the structure's order.", "The formation energy is relative to bcc Fr (a calculated form, as the solid has never been made), Ni's fitted energy, Co's fitted energy and F₂'s fitted energy.", "Our list of phases has no other structure of this formula, so none was compared.", "Nearly all the compounds of Fr from which the hull is built are copies of like elements' compounds, so a missing competing phase is likelier than usual.", "Francium has no stable isotope, so this crystal is radioactive.", "In our tests on five chlorides and bromides, the gap in r²SCAN with a U was up to 1.5 eV too narrow. We have tested no fluoride, whose gap may be several eV too narrow.", "r²SCAN+U can choose the wrong magnetic order, or give one to a crystal that really has none."], "caution": "Some of these results are doubtful; see the notes after them.", "structure": {"cell": {"a": 7.336, "b": 7.313, "c": 10.282}, "sites": [["Fr", "4e", 0, 0.25, 0.6295], ["Ni", "4a", 0, 0, 0], ["Co", "4c", 0.25, 0.25, 0.25], ["F", "4e", 0, 0.25, 0.3183], ["F", "4e", 0, 0.25, 0.9296], ["F", "16j", 0.1956, 0.0619, 0.1292]], "relaxed_in": "r²SCAN+U (U = 2.4 eV on Ni and 2.3 eV on Co)", "before_relaxation": {"source": "a guess, made by putting other elements into another crystal's structure, with its cell estimated from like compounds, by learned potentials and a fit to DFT's volumes", "space_group": "Imma", "cell": {"a": 7.162, "b": 7.205, "c": 10.17}, "sites": [["Fr", "4e", 0, 0.25, 0.6253], ["Ni", "4a", 0, 0, 0], ["Co", "4c", 0.25, 0.25, 0.25], ["F", "4e", 0, 0.25, 0.31], ["F", "4e", 0, 0.25, 0.9227], ["F", "16j", 0.2045, 0.0646, 0.1269]]}}, "values": {"formation_energy_eV_per_atom": -2.461, "energy_above_hull_meV_per_atom": 0, "band_gap_eV": 1.12, "gap_is_direct": false, "least_direct_gap_eV": 1.15, "density_g_per_cm3": 5.47, "volume_Å3_per_atom": 15.32, "magnetic_order": "ferrimagnetic", "kind_of_order_is_decided_in_this_method": true, "net_moment_μB_per_formula_unit": 2.0, "formation_energy_with_spin_orbit_eV_per_atom": -2.46, "band_gap_with_spin_orbit_eV": 1.1, "dimensions_of_bonding": 3, "is_polar": false, "nearest_neighbours_Å": {"Co–F": 1.9, "Ni–F": 1.97, "Fr–F": 3.09}, "neighbours": {"Fr": "6 F (1 at 3.09, 4 at 3.19 and 1 at 3.20 Å) [FrF₆ octahedron; 12 more F at 3.66 to 3.74 Å]", "Ni": "6 F (2 at 1.97 and 4 at 2.01 Å) [NiF₆ octahedron]", "Co": "6 F (4 at 1.90 and 2 at 1.96 Å) [CoF₆ octahedron, angles 87 to 93°]", "F1": "2 Co at 1.96 Å (138° apart) and 1 Fr at 3.20 Å", "F2": "2 Ni at 1.97 Å (137° apart) and 1 Fr at 3.09 Å", "F3": "1 Co at 1.90 Å, 1 Ni at 2.01 Å (Co–F–Ni 138°) and 1 Fr at 3.19 Å"}, "shortest_distances_of_other_pairs_Å": {"Ni–Co": 3.65, "Ni–Ni": 3.66, "Co–Co": 3.67}, "lowest_mixture_of_other_formulas": [{"formula": "FrCoF4", "space_group": "P4/nmm", "share_of_atoms": 0.667, "formation_energy_eV_per_atom": -2.507, "structure_is_by_analogy": true}, {"formula": "NiF2", "space_group": "P4_2/mnm", "share_of_atoms": 0.333, "formation_energy_eV_per_atom": -2.309, "structure_is_from": "the Materials Project"}], "energy_above_that_mixture_meV_per_atom": -20}, "notes_on_the_results": {"notes": ["Through its 6 F, Ni shares corners with 2 Ni (Ni–F–Ni 137°) and 4 Co. Through its 6 F, Co shares corners with 4 Ni and 2 Co (Co–F–Co 138°). That count leaves out Fr.", "The relaxed crystal is itself among the listed phases, one built by analogy with a form of CsNiCoF₆.", "Occupations of the d shells' natural orbitals, out of 1 for each spin, with U = 2.3 eV on Co and 2.4 eV on Ni: Ni, majority 1.00 × 3, 0.99, 0.98 and minority 1.00 × 3, 0.11, 0.09; Co, majority 1.00 × 3, 0.99 × 2 and minority 1.00, 0.30, 0.22, 0.11 × 2.", "The electrons with a U may settle in several states, and this is the lowest that a search found in this cell.", "The band gap is indirect, from the zone-boundary point k = (0, 0, 1) to Γ. Both edges of the gap belong to the minority spin. The least direct gap within one spin lies at the zone-boundary point k = (0, 0, 1). Here k is in the reciprocal axes of the conventional cell."]}, "run_times": {"relaxation_and_ground_state": ["r²SCAN+U single point, 9 runs (18 atoms): from 29 s (3×3×3 k-mesh, spin-polarised, light settings) to 3.1 min (48 k-points, spin-polarised) on 4 vCPUs (Intel Xeon), summing to 12 min.", "r²SCAN+U single point, 13 runs (spin-polarised): from 27 s (18 atoms, 4×4×4 k-mesh, light settings) to 3.9 min (36 atoms, 72 k-points) on 16 vCPUs, summing to 14 min.", "r²SCAN+U search for the lowest filling of the orbitals, 2 runs (18 atoms, 2×2×2 k-mesh, spin-polarised, light settings): 28 s to 2.6 min each on 4 vCPUs (Intel Xeon).", "r²SCAN+U relaxation, 5 runs (spin-polarised): from 44 s (18 atoms, 4×4×4 k-mesh, 2 steps) to 8.2 min (36 atoms, 24 k-points, 10 steps) on 16 vCPUs, summing to 15 min.", "r²SCAN+U single point with band energies, 2 runs (18 atoms, 144 k-points, spin-polarised): 56 s (bands at 54 k-points) and 56 s (bands at 8 k-points) on 16 vCPUs (Intel Xeon).", "r²SCAN+U single point with band energies (18 atoms, 3×3×3 k-mesh, bands at 13 k-points, spin-polarised): 57 s on 4 vCPUs (Intel Xeon).", "r²SCAN+U+SOC single point with band energies (18 atoms, 3×3×3 k-mesh, bands at 13 k-points): 85 s on 16 vCPUs (Intel Xeon).", "Together these used 9.7 vCPU-hours."]}}